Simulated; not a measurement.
{"material": "amorphous Si₇₁Ca₂₉ oxide", "family": "silicate glasses and oxynitrides", "design": {"base": "Si", "second": "Ca", "second_percent": 29, "third": null, "third_percent": 0, "fourth": null, "fourth_percent": 0, "nitrogen": 0}, "nominal_atomic_percent": {"Ca": 10.7, "O": 63.1, "Si": 26.2}, "method": "One cell of this glass, which learned potentials quenched from the melt and DFT then relaxed. One cell's values scatter about the glass's. Springs kept the hot anions from pairing. So fast a quench leaves more disorder than a real glass has, and the composition may really crystallise or unmix. VASP then calculated the cells in r²SCAN+rVV10 at one k-point, without spin. A cell counts as relaxed if no force is over 0.15 eV/Å. A learned potential proposes how the ions follow a strain or a field, and directions in which it slides are pinned. That can leave one cell's modulus a fifth too high. The moduli are Voigt's averages, an upper bound. Neighbours are counted within 1.32 times the cation's usual distance to its three nearest anions, and their means are over the cations. The mean bond length averages each kind of bond's median. The formation energy is from the elements' crystals and molecules, whose runs had their own cutoff and k-meshes, with no correction. The electrons' responses are plain r²SCAN's. The spectrum is of independent electrons on a finer mesh, with the empty bands raised by HSE06's shift. Tauc's line is fitted where α is 30,000 to 200,000 per cm, and no gap is given where it ends well below the cells' lowest transitions. The index is at 633 nm, from ε∞ in a finite field, with that spectrum's dispersion.", "check_against_measurements": {"summary": "Against measurements on dense films and bulk glasses of oxides and oxynitrides, this method's mean error, and its root-mean-square error in a change, were: density 1% low and 5% (45 cases); Young's modulus 18% low and 21% (29 cases); index 1% high and 3% (34 cases); dielectric constant κ 3% low and 37% (76 cases); Tauc gap 13% low and 23% (31 cases, and 1 with no value). Over amorphous materials of all sorts, they were 1% high and 2% for 50 bond lengths, and 1% high and 13% for 53 coordination numbers. No formation energy or thermal conductivity was compared.", "properties": {"density": {"bar": "met", "least_change_taken_as_resolved": "12%"}, "Young's modulus": {"bar": "missed, with an error in a change of 21% (23% among films), against a bar of 11% and 64% for predicting no change", "least_change_taken_as_resolved": "26%"}, "refractive index": {"bar": "missed, with an error in a change of 4.1% among films, against a bar of 3.5% and 19% for predicting no change", "least_change_taken_as_resolved": "7%"}, "dielectric constant κ": {"bar": "missed, with an error in a change of 37% (45% among films), against a bar of 15% and 90% for predicting no change", "least_change_taken_as_resolved": "57%"}, "Tauc gap": {"bar": "missed, with an error in a change of 23%, against a bar of 9% and 39% for predicting no change", "least_change_taken_as_resolved": "26%"}, "mean bond length": {"bar": "missed, with an error in a change of 2.7% among films, against a bar of 2% and 22% for predicting no change", "least_change_taken_as_resolved": "4%"}, "mean coordination number": {"bar": "missed, with an error in a change of 13% (15% among films), against a bar of 10% and 69% for predicting no change", "least_change_taken_as_resolved": "17%"}}}, "atoms_in_the_cell": {"Ca": 11, "O": 63, "Si": 26}, "density_g_per_cm3": 2.653, "youngs_modulus_gpa": 68.632, "mean_coordination": 4.649, "mean_bond_length_angstrom": 1.943, "formation_energy_ev_per_atom": -3.091, "static_dielectric_constant": 6.818, "refractive_index": 1.585, "tauc_gap_ev": 6.515, "bulk_modulus_gpa": 44.187, "shear_modulus_gpa": 27.649, "electronic_dielectric_constant": 2.476, "hse06_gap_between_levels_at_gamma_ev": 5.658, "failures": [], "structure_from_the_learned_potential": {"cubic_cell_side_angstrom": 11.121, "positions_angstrom": {"Ca": [[5.634, 8.461, 8.631], [1.007, 6.857, 3.097], [2.794, 4.741, 4.954], [1.804, 0.863, 6.507], [10.721, 10.493, 9.035], [7.798, 5.052, 8.79], [6.417, 0.264, 9.914], [2.4, 2.583, 9.791], [10.382, 9.072, 5.9], [10.864, 4.405, 7.341], [1.151, 5.999, 10.55]], "O": [[9.408, 6.455, 1.911], [8.57, 2.105, 1.773], [4.85, 3.145, 9.604], [3.653, 4.927, 2.278], [10.674, 0.351, 6.784], [2.86, 6.984, 4.363], [6.585, 10.153, 7.698], [3.822, 2.796, 0.754], [6.157, 6.458, 7.766], [8.812, 0.55, 9.684], [8.133, 0.947, 6.63], [6.249, 9.193, 10.728], [5.778, 0.447, 5.502], [10.209, 7.31, 4.328], [4.014, 0.438, 10.228], [1.332, 5.652, 6.46], [2.23, 7.141, 8.53], [4.831, 2.786, 4.591], [6.466, 1.375, 3.114], [9.729, 8.51, 8.38], [7.291, 3.321, 5.069], [5.83, 3.904, 7.422], [9.99, 2.365, 8.247], [9.017, 4.945, 4.072], [10.304, 5.867, 8.95], [0.975, 4.733, 3.608], [1.699, 4.157, 0.5], [9.736, 2.792, 5.711], [8.451, 8.752, 1.109], [8.066, 3.186, 9.842], [10.549, 0.279, 1.583], [5.582, 4.736, 0.453], [8.372, 6.897, 10.342], [2.079, 7.383, 0.944], [1.676, 0.482, 8.97], [8.717, 4.91, 6.73], [5.26, 8.125, 4.549], [10.536, 7.677, 10.867], [1.284, 2.617, 5.131], [4.044, 0.555, 3.483], [10.367, 2.279, 10.994], [7.588, 7.19, 3.733], [0.597, 9.141, 2.034], [10.24, 10.214, 4.043], [7.289, 11.058, 1.029], [5.955, 1.441, 7.95], [3.149, 9.66, 1.966], [1.458, 0.094, 3.318], [3.713, 8.169, 6.639], [3.458, 2.363, 7.527], [3.038, 9.629, 4.639], [1.254, 9.309, 7.12], [6.271, 2.108, 0.513], [5.413, 5.26, 5.297], [10.858, 2.611, 2.667], [5.496, 6.816, 2.171], [2.306, 2.733, 2.772], [1.774, 4.576, 8.82], [3.752, 5.397, 7.198], [6.15, 4.401, 2.943], [3.383, 9.473, 8.754], [6.288, 9.187, 2.425], [1.841, 9.825, 10.815]], "Si": [[9.619, 1.549, 6.805], [6.991, 9.462, 0.988], [5.284, 1.246, 4.194], [1.948, 8.955, 1.079], [2.793, 10.69, 9.744], [10.14, 1.843, 1.455], [4.924, 2.679, 8.024], [5.207, 5.272, 1.952], [5.207, 3.203, 0.043], [2.747, 3.713, 1.592], [9.761, 7.295, 9.386], [5.964, 3.956, 4.476], [2.927, 10.547, 3.298], [9.148, 7.408, 0.624], [6.176, 7.817, 3.265], [2.248, 5.674, 7.751], [3.692, 8.168, 4.991], [2.513, 8.557, 7.698], [7.159, 1.396, 1.678], [0.034, 10.502, 2.818], [9.214, 2.106, 9.757], [9.068, 6.506, 3.58], [8.699, 4.052, 5.394], [6.642, 0.386, 6.887], [5.342, 5.385, 6.951], [0.943, 3.118, 3.633]]}}, "structure_relaxed_by_dft": {"cubic_cell_side_angstrom": 11.09, "positions_angstrom": {"Ca": [[5.639, 8.402, 8.652], [1.03, 6.823, 3.082], [2.796, 4.723, 4.966], [1.805, 0.844, 6.509], [10.701, 10.447, 8.984], [7.815, 5.022, 8.733], [6.397, 0.275, 9.893], [2.376, 2.569, 9.778], [10.347, 9.007, 5.879], [10.865, 4.364, 7.284], [1.119, 5.952, 10.537]], "O": [[9.398, 6.438, 1.875], [8.552, 2.138, 1.76], [4.824, 3.153, 9.564], [3.614, 4.935, 2.281], [10.644, 0.322, 6.756], [2.863, 6.96, 4.362], [6.554, 10.103, 7.687], [3.8, 2.815, 0.756], [6.182, 6.436, 7.742], [8.8, 0.531, 9.644], [8.098, 0.935, 6.604], [6.236, 9.186, 10.715], [5.738, 0.435, 5.488], [10.206, 7.27, 4.301], [3.993, 0.477, 10.223], [1.343, 5.662, 6.459], [2.235, 7.128, 8.546], [4.802, 2.785, 4.584], [6.445, 1.389, 3.11], [9.694, 8.473, 8.302], [7.267, 3.316, 5.043], [5.826, 3.884, 7.382], [9.969, 2.348, 8.204], [8.998, 4.912, 4.012], [10.274, 5.83, 8.91], [0.966, 4.715, 3.628], [1.643, 4.126, 0.533], [9.707, 2.759, 5.663], [8.449, 8.75, 1.105], [8.046, 3.166, 9.8], [10.503, 0.272, 1.569], [5.529, 4.77, 0.427], [8.347, 6.888, 10.292], [2.066, 7.339, 0.93], [1.666, 0.485, 8.947], [8.725, 4.902, 6.673], [5.261, 8.115, 4.558], [10.516, 7.686, 10.794], [1.271, 2.614, 5.167], [4.018, 0.556, 3.46], [10.353, 2.271, 10.952], [7.579, 7.16, 3.712], [0.575, 9.094, 2.023], [10.164, 10.166, 4.025], [7.288, 11.059, 1.023], [5.927, 1.425, 7.931], [3.128, 9.609, 1.973], [1.427, 0.076, 3.313], [3.711, 8.141, 6.642], [3.437, 2.357, 7.49], [3.026, 9.608, 4.647], [1.252, 9.284, 7.128], [6.249, 2.137, 0.515], [5.393, 5.262, 5.275], [10.835, 2.581, 2.681], [5.468, 6.826, 2.17], [2.311, 2.72, 2.806], [1.775, 4.557, 8.811], [3.76, 5.39, 7.211], [6.11, 4.391, 2.915], [3.395, 9.461, 8.751], [6.296, 9.191, 2.442], [1.831, 9.801, 10.791]], "Si": [[9.59, 1.524, 6.764], [6.989, 9.465, 1.002], [5.256, 1.243, 4.18], [1.931, 8.915, 1.073], [2.787, 10.673, 9.733], [10.117, 1.844, 1.448], [4.905, 2.672, 7.991], [5.166, 5.285, 1.939], [5.18, 3.221, 0.033], [2.718, 3.704, 1.613], [9.736, 7.27, 9.325], [5.939, 3.953, 4.452], [2.903, 10.512, 3.296], [9.134, 7.408, 0.602], [6.17, 7.813, 3.267], [2.255, 5.666, 7.756], [3.691, 8.149, 4.994], [2.519, 8.537, 7.705], [7.141, 1.426, 1.676], [0.002, 10.455, 2.805], [9.202, 2.088, 9.716], [9.059, 6.477, 3.545], [8.689, 4.03, 5.343], [6.611, 0.367, 6.869], [5.344, 5.375, 6.93], [0.937, 3.099, 3.658]]}}, "run_times": ["melt and quench on the learned potential PET-MAD-S 1.6 (with VASP's single points, to correct its pressure), 6 runs (98 to 100 atoms): 3,131 to 7,551 s each on 4 vCPUs (AMD EPYC, Intel Xeon).", "r²SCAN+rVV10 relaxation in VASP, 6 runs (98 to 100 atoms): 306 to 1,075 s each on 16 vCPUs (AMD EPYC, Intel Xeon).", "r²SCAN response to a field in VASP, 4 runs (98 to 100 atoms): 1,116 to 2,593 s each on 16 vCPUs (AMD EPYC, Intel Xeon).", "r²SCAN response to a field in VASP (again, by damped steps, as the Born charges had missed their sum rule), 3 runs (98 to 100 atoms): 1,833 to 2,475 s each on 16 vCPUs (AMD EPYC).", "r²SCAN+rVV10 force constants in VASP, 4 runs (98 to 100 atoms): 472 to 927 s each on 16 vCPUs (AMD EPYC).", "r²SCAN+rVV10 elastic constants in VASP, with no result: 1,056 s on 16 vCPUs (AMD EPYC).", "HSE06 levels in VASP, 4 runs (98 to 100 atoms): 184 to 254 s each on 16 vCPUs (AMD EPYC, Intel Xeon).", "r²SCAN optical spectrum in VASP, 4 runs (98 to 100 atoms): 388 to 831 s each on 16 vCPUs (AMD EPYC, Intel Xeon).", "r²SCAN+rVV10 elastic constants in VASP, 5 runs (98 to 100 atoms): 746 to 1,060 s each on 16 vCPUs (AMD EPYC)."]}